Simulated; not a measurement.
{"formula": "InNbO4", "space_group": "C2/m", "property": "phonon spectrum", "method": {"name": "harmonic phonons by finite displacements in r²SCAN", "program": "The DFT code for the forces and phonopy 4.13 for the interpolation, with our own scripts for the force constants and sums", "known_error": "In our tests of r²SCAN on insulators without moments, the highest optical frequency at Γ, without any longitudinal shift, was typically 1.3% from the measured one (91 crystals) and the entropy at 298 K 1.2% (62), with nine in ten within about 6 and 4%, but one soft polar mode was 30% too low."}, "notes": ["The force constants are from frozen waves at 6 distinct wavevectors, on a superlattice that is at least 7 Å across.", "The LO–TO splitting is from Born charges and ε∞ found by perturbation theory with r²SCAN.", "The optical frequencies at Γ are without the shift of the longitudinal modes.", "The sums over the modes are given whether or not the crystal survives to each temperature, and leave out anharmonicity and thermal expansion.", "An instability between the calculated wavevectors could be missed, as could a weak one to a uniform strain.", "The Debye temperature is that of a Debye spectrum with the same mean frequency, and can lie far from the usual one, which rests on the sound waves.", "The dispersion's lines are in the reciprocal axes of the conventional cell, and run from Γ up to the wave that doubles the primitive cell. A point with * is interpolated, which is least sure for the lowest branches, and can make a real mode imaginary. At ζ = 0 the longitudinal modes have their shift for that direction. On a superlattice under 10 Å across, a low mode with * can be off by half or more, as one was in our test of HfVGe. Here the interpolation may well make the lowest modes too soft.", "Wavevectors q are in the reciprocal axes of the conventional cell.", "The remaining notes are on the crystal's structure and ground state.", "In a wide-gap oxide of Ti, V, Nb, Ta, Mo or W, the gap in r²SCAN is typically 0 to 15% below the measured edge of absorption, by our tests."], "caution": "Some of these results are doubtful; see the notes after them.", "values": {"has_imaginary_modes": false, "highest_frequency_cm-1": 990, "optical_frequencies_at_gamma_cm-1": [79, 113, 115, 122, 143, 157, 168, 200, 203, 207, 231, 236, 244, 247, 266, 271, 314, 332, 356, 364, 414, 415, 445, 452, 466, 467, 467, 644, 680, 743, 762, 890, 895], "highest_longitudinal_frequency_at_gamma_cm-1": 990, "frequencies_at_zone_boundary_cm-1": {"q = (0, 0, 1/2)": [37, 42, 77, 99, 108, 115, 141, 143, 149, 166, 193, 201, 205, 235, 240, 242, 252, 260, 271, 299, 347, 365, 404, 415, 452, 457, 463, 464, 469, 484, 646, 679, 745, 767, 897, 989], "q = (1, 0, 0)": [53, 76, 81, 88, 111, 133, 145, 150, 179, 184, 188, 199, 213, 214, 229, 248, 252, 257, 284, 304, 311, 327, 386, 421, 432, 450, 461, 471, 495, 544, 644, 681, 738, 871, 876, 914], "q = (1, 0, 1/2)": [63, 70, 95, 100, 113, 125, 143, 146, 156, 178, 195, 201, 210, 220, 240, 242, 251, 252, 290, 304, 334, 339, 396, 398, 421, 449, 457, 473, 494, 538, 645, 680, 716, 789, 908, 950], "q = (1/2, 1/2, 0)": [91, 96, 113, 121, 123, 131, 158, 165, 179, 189, 211, 231, 235, 268, 281, 296, 307, 311, 327, 331, 342, 342, 369, 371, 386, 426, 432, 433, 632, 652, 660, 728, 749, 792, 892, 903], "q = (1/2, 1/2, 1/2)": [101, 110, 113, 124, 130, 146, 161, 162, 175, 198, 201, 221, 247, 255, 283, 291, 294, 308, 323, 339, 343, 357, 370, 374, 387, 429, 432, 436, 633, 656, 676, 679, 751, 785, 908, 916]}, "dispersion_cm-1": {"(ζ, 0, 0)": {"ζ = 0": [0, 0, 0, 79, 113, 115, 122, 143, 157, 176, 203, 207, 223, 231, 236, 247, 261, 266, 273, 314, 337, 364, 373, 415, 427, 445, 466, 467, 467, 544, 644, 680, 743, 871, 890, 899], "ζ = 1/2*": [34, 39, 78, 82, 113, 113, 140, 144, 159, 177, 201, 211, 217, 226, 230, 247, 254, 262, 280, 307, 322, 345, 380, 420, 431, 447, 463, 470, 481, 544, 644, 680, 741, 871, 880, 909], "ζ = 1": [53, 76, 81, 88, 111, 133, 145, 150, 179, 184, 188, 199, 213, 214, 229, 248, 252, 257, 284, 304, 311, 327, 386, 421, 432, 450, 461, 471, 495, 544, 644, 681, 738, 871, 876, 914]}, "(0, ζ, 0)": {"ζ = 0": [0, 0, 0, 79, 113, 122, 128, 143, 157, 168, 200, 203, 231, 236, 241, 244, 266, 271, 308, 314, 332, 356, 364, 414, 415, 445, 452, 466, 467, 644, 680, 743, 762, 777, 890, 895], "ζ = 1/2*": [91, 96, 114, 119, 123, 132, 156, 170, 174, 192, 215, 222, 237, 268, 285, 298, 300, 312, 330, 332, 334, 348, 366, 372, 386, 427, 432, 432, 632, 652, 660, 728, 749, 792, 892, 903], "ζ = 1": [53, 76, 81, 88, 111, 133, 145, 150, 179, 184, 188, 199, 213, 214, 229, 248, 252, 257, 284, 304, 311, 327, 386, 421, 432, 450, 461, 471, 495, 544, 644, 681, 738, 871, 876, 914]}, "(0, 0, ζ)": {"ζ = 0": [0, 0, 0, 79, 113, 115, 122, 143, 157, 168, 203, 207, 210, 231, 236, 247, 253, 266, 273, 314, 335, 364, 409, 415, 445, 451, 466, 467, 467, 478, 644, 680, 743, 786, 890, 990], "ζ = 1/4*": [26, 29, 78, 88, 109, 113, 115, 142, 150, 167, 197, 207, 214, 233, 236, 250, 254, 258, 272, 305, 342, 365, 405, 416, 448, 454, 464, 465, 469, 482, 645, 680, 745, 776, 893, 989], "ζ = 1/2": [37, 42, 77, 99, 108, 115, 141, 143, 149, 166, 193, 201, 205, 235, 240, 242, 252, 260, 271, 299, 347, 365, 404, 415, 452, 457, 463, 464, 469, 484, 646, 679, 745, 767, 897, 989]}}, "density_of_states": {"bin_width_cm-1": 50, "percent_of_modes": [1, 5, 12, 12, 10, 11, 10, 8, 8, 3, 1, 1, 3, 5, 3, 2, 1, 2, 3, 0]}, "mean_frequency_cm-1": 361, "mean_frequency_by_element_cm-1": {"In": 178, "Nb": 265, "O": 430}, "debye_temperature_of_the_mean_frequency_K": 692, "widest_gap_cm-1": 0, "zero_point_energy_meV_per_atom": 67.1, "vibrational_free_energy_meV_per_atom": {"50 K": 67, "100 K": 65, "200 K": 56, "298 K": 39, "600 K": -49, "1000 K": -222}, "vibrational_entropy_J_per_K_mol_atoms": {"50 K": 1.3, "100 K": 5.0, "200 K": 13.2, "298 K": 20.1, "600 K": 35.0, "1000 K": 47.1}, "isochoric_heat_capacity_J_per_K_mol_atoms": {"50 K": 2.9, "100 K": 8.3, "200 K": 15.4, "298 K": 19.0, "600 K": 23.0, "1000 K": 24.2}, "isochoric_specific_heat_at_298_K_J_per_g_K": 0.421, "mean_on_site_force_constant_N_per_m": {"In": 282, "Nb": 552, "O": 226}, "rms_displacement_along_one_axis_at_298_K_Å": null, "rms_displacement_along_one_axis_at_0_K_Å": null, "rms_displacement_by_axis_at_298_K_Å": null}, "measured": ["Measured on InNbO4 (P2/c): highest zone-centre phonon 817 cm⁻¹ (powder, Raman spectroscopy)."], "structure": {"cell": {"a": 13.252, "b": 3.89, "c": 6.967, "beta": 107.35}, "sites": [["In", "4i", 0.1942, 0, 0.2986], ["Nb", "4i", 0.0985, 0, 0.7177], ["O", "4i", 0.0502, 0, 0.3695], ["O", "4i", 0.1312, 0, 0.9877], ["O", "4i", 0.2468, 0, 0.6472], ["O", "4i", 0.3731, 0, 0.3051]], "relaxed_in": "r²SCAN", "starting_structure": "a calculated one from the Open Quantum Materials Database"}, "ground_state": {"method": "r²SCAN", "program": "dft", "energy_above_hull_meV_per_atom": 45, "magnetic_order": "none"}, "notes_on_the_results": {"notes": ["No mode is imaginary at the wavevectors that were calculated. Between them the interpolation dips to 19i cm⁻¹ in a few modes, which is probably its own error. Calculated directly at q = (1/8, 1/8, 0), where it gave 13i, the lowest mode is 28 cm⁻¹.", "The zone's boundary is listed only where a wave doubles the cell. The softest mode there has 41% of its kinetic energy on Nb, 40% on In and 19% on O, and moves the atoms mostly along b.", "The spectrum has no gap wider than 6 cm⁻¹.", "The displacements are unsettled and may be far off, and the sums at 50 to 200 K are less sure than the rest, since they rest on the longest waves, which the interpolation makes too soft.", "The remaining notes are on the crystal's structure and ground state.", "The crystal lies 45 meV per atom above another structure of this formula, a measured one (COD 1524100) in space group P2/c."]}, "run_times": {"this_property": ["r²SCAN single point, 98 runs: from 10 s (12 atoms, 72 k-points) to 44 s (24 atoms, 36 k-points) on 4 vCPUs (AMD EPYC), summing to 51 min.", "r²SCAN single point, 18 runs (96 atoms, 16 k-points): 52 to 90 s each on 16 vCPUs (AMD EPYC), summing to 19 min.", "r²SCAN DFPT permittivity and Born charges with their ground state (12 atoms, 72 k-points, further k-points of its own for the field's response): 16 s on 16 vCPUs (AMD EPYC).", "phonopy, phonon spectrum and thermal properties from given force constants (12 atoms): 17 s on 4 vCPUs (Intel Xeon).", "phonopy, phonon density of states from given force constants (12 atoms): 7 s on 4 vCPUs (Intel Xeon).", "phonopy, phonon dispersion from given force constants (12 atoms): 1 s on 4 vCPUs (Intel Xeon).", "Together these used 8.5 vCPU-hours."]}}